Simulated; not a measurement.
{"formula": "ZnCr2O4", "space_group": "Fd-3m", "property": "the electronic and static permittivities, Born charges and optical vibrations at Γ", "method": {"name": "the dielectric response, starting from the crystal as relaxed in HSE06+D3", "program": "our DFT code", "run_in": "HSE06+D3", "as_run": ["Our DFT code calculated the response to a field and the vibrations at Γ by perturbation theory in HSE06+D3, for the relaxed crystal, in its magnetic order and averaged over that order's domains. The force constants come from a coarser k-mesh than usual, on which soft polar vibrations come out too soft."], "by_quantity": ["birefringence: HSE06+D3, of the electrons alone, at long wavelengths; in size", "refractive index: HSE06+D3, of the electrons alone, at long wavelengths"], "in_general": "Perturbation theory gives the electronic permittivity and, except in most magnets, the Born charges. Where it can't take the ground state's functional, another stands in. Harmonic vibrations give the ions' part. Against measurements, r²SCAN's electronic permittivity was typically 5% off (HSE06's 2%), at worst 31% high or 66% low, and the top frequency 3%. Across 120 crystals, r²SCAN's static permittivity was typically 4% off below 20, and 21% above. Our DFT code gives the electrons' response and force constants. A repeat uses VASP. Our own scripts take slopes where runs give only forces or Berry phases, impose symmetry and sum rules, find the modes, and apply Gonze and Lee's formulas."}, "notes": ["Our DFT code calculated the response to a field and the vibrations at Γ by perturbation theory in HSE06+D3, for the relaxed crystal, in its magnetic order and averaged over that order's domains. The force constants come from a coarser k-mesh than usual, on which soft polar vibrations come out too soft."], "structure": {"origin_choice": 2, "cell": {"a": 8.268}, "sites": [["Zn", "8a", 0.125, 0.125, 0.125], ["Cr", "16d", 0.5, 0.5, 0.5], ["O", "32e", 0.2615, 0.2615, 0.2615]], "relaxed_in": "HSE06+D3", "starting_structure": "a measured one from the Crystallography Open Database"}, "values": {"electronic_permittivity": 4.36, "static_permittivity": 9.0, "refractive_index": 2.087, "birefringence": 0, "lowest_optical_vibration_at_Γ_in_cm⁻¹": 190, "highest_vibration_at_Γ_without_the_longitudinal_shift_in_cm⁻¹": 717, "highest_vibration_at_Γ_with_the_longitudinal_shift_in_cm⁻¹": 737}, "notes_on_the_results": {"notes": ["Electronic permittivity ε∞, with the ions held: 4.36. Well below the gap and above the vibrations, the mean gives a refractive index of 2.087.", "Born charges in e, as means over directions: Zn +2.31, Cr +2.98 (principal values +2.40, +2.40 and +4.15), O −2.07.", "Static permittivity, with the ions free and the cell held: 8.98. Of the 4.63 that the ions add to the mean, 2.96 comes from the vibration at 503 cm⁻¹ (kinetic energy 67% O and 33% Cr), 0.73 from that at 190 cm⁻¹ (57% Zn, 29% Cr and 14% O) and 0.58 from that at 630 cm⁻¹ (77% O and 22% Cr). The polar vibrations' mean frequency, weighted by what each adds and taken over inverse squares, is 359 cm⁻¹.", "Optical vibrations at Γ, without the longitudinal shift, in cm⁻¹: 190 (×3), 190* (×3), 213 (×3), 321 (×2), 378* (×3), 448 (×3), 469 (×2), 474, 478 (×3), 503* (×3), 510 (×2), 528 (×3), 630* (×3), 630 (×3), 679, 717. Those marked * are infrared-active. The lowest one's kinetic energy is 95% Zn, and the highest one's 100% O. With the field that a long polar wave brings, the highest frequency in any direction is 737 cm⁻¹, and that vibration's kinetic energy is 72% O and 26% Cr."]}, "run_times": {"this_calculation": ["Our DFT code, HSE06+D3 DFPT Γ-point phonons with their ground state (28 atoms, 18 k-points, spin-polarised): 52 min on 32 vCPUs (Intel Xeon).", "Our DFT code, HSE06 single point (28 atoms, 3×3×3 k-mesh, spin-polarised): 2.9 min on 16 vCPUs (Intel Xeon).", "Our DFT code, HSE06 DFPT permittivity and Born charges with their ground state (28 atoms, 3×3×3 k-mesh, spin-polarised): 13 min on 32 vCPUs (AMD EPYC).", "Together these used 36 vCPU-hours."]}}